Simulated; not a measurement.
{"formula": "CaAgGe2", "space_group": "Pnma", "property": "optical response and colour of a metal", "method": {"name": "r²SCAN", "program": "dft", "known_error": "In our tests on 21 metals, its reflectance near 633 nm missed the measured one by 4 percentage points in the median, but by 19 to 28 in copper, TiN and AuAl₂, and in an earlier test by 38 in VN."}, "notes": ["The spectrum is that of independent particles, without local fields or spin–orbit coupling. The free electrons' damping isn't calculated, but taken as 0.1 eV. The transitions between bands are smeared by 0.1 eV, and their lifetimes, which would smooth peaks and dips, are left out.", "A reflectance is a flat surface's at normal incidence, and the colour is that of its mirror reflection in daylight. They and ε are means over polarisations. The film is free-standing and has that mean ε, and the sunlight is AM1.5G. The sphere is far smaller than the wavelength, and a value for a range is a mean over photon energy.", "r²SCAN puts the filled d bands of Ag too high, so any transitions from them begin too low, in a true metal by some tenths of an eV.", "The lowest plasmon is taken as the first energy at which ε₁ rises through zero with an ε₂ under 2, or under 5 if that zero is sharp. The strongest peak of energy loss can lie far higher. Over 8 eV ε₁ often grazes zero, so the plasmon can be many eV wide, and another zero could have counted. Its energy hasn't been tested against measurement."], "structure": {"cell": {"a": 6.954, "b": 4.386, "c": 11.198}, "sites": [["Ca", "4c", 0.1498, 0.25, 0.143], ["Ag", "4c", 0.1502, 0.25, 0.4366], ["Ge", "4c", 0.0293, 0.25, 0.6608], ["Ge", "4c", 0.1654, 0.25, 0.8642]], "relaxed_in": "r²SCAN", "starting_structure": "a calculated one from the Alexandria database"}, "values": {"unscreened_plasma_energy_of_free_electrons_eV": 3.33, "least_unscreened_plasma_energy_over_polarisations_eV": 2.15, "polarisation_of_plasmon_and_onset": "along b", "lowest_plasmon_eV": 13.92, "interband_onset_eV": null, "reflectance_percent": {"450 nm": 46, "550 nm": 43, "633 nm": 44, "650 nm": 44}, "permittivity_at_633_nm": {"ε1": 7.7, "ε2": 15}, "interband_ε2": {"0.5 eV": 21, "0.75 eV": 26, "1 eV": 16, "1.25 eV": 13, "1.5 eV": 15, "2 eV": 15, "3 eV": 18, "5 eV": 6.9}, "colour_CIELAB": {"L*": 72, "a*": 2, "b*": -3, "C*": 4}, "sunlight_absorbed_by_an_opaque_piece_percent": 52, "daylight_through_a_10_nm_film_percent": 29, "width_of_hyperbolic_range_eV": 0.0, "absorption_of_a_small_sphere_in_water_um2_per_um3": {"400 to 700 nm": 12, "700 to 1350 nm": 7.0}, "mean_interband_ε2_from_800_to_2500_nm": 18}, "ground_state": {"method": "r²SCAN", "program": "dft", "energy_above_hull_meV_per_atom": 34, "magnetic_order": "none"}, "notes_on_the_results": {"notes": ["The free electrons' plasma energy is 3.33 eV (3.1 along a, 4.4 along b and 2.1 along c). The plasmon is given for light polarised along b, where the crystal conducts best. That polarisation's ε₁ first rises through zero at 1.11 eV, but with an ε₂ of 7.8 that is too damped to count as a plasmon. The lowest zero that is sharp, or has little loss, is the plasmon at 13.92 eV.", "Up to 8 eV, the mean ε₂ of the transitions between bands has local peaks of 27 at 0.7 eV and 18 at 3.0 eV. For light polarised along b, the ε₂ of the transitions between bands is already over 1 at 0.3 eV, the lowest energy that is looked at, so no onset is given. A clear window, in which it stays under 1 just above the plasmon, is looked for only where the plasmon lies under 5 eV.", "At 633 nm, depending on the polarisation, it reflects 43% along a, 40% along b and 49% along c, a contrast of 9 points.", "Between 0.5 and 5 eV, a small sphere of it in water absorbs with its most prominent peak at 1.10 eV, where its cross-section for each volume is 8.3 μm² per μm³ and ε is −0.39 + 7.8i for the polarisation that absorbs most. By 5 eV that cross-section has risen further, to 76. The sphere's plasmon needs ε₁ near −3.5 and a small ε₂.", "From 0.31 eV to 1.16 eV, ε₁ is negative for one polarisation and positive for another, and that is the widest of several such stretches. But to count as hyperbolic it has to be larger in size than ε₂ in both, and no such range is 0.05 eV wide. Within that stretch it comes nearest at 0.60 eV, where ε is 6.4 + 40i along a, −34 + 16i along b and 21 + 26i along c."]}, "run_times": {"this_property": ["r²SCAN single point with independent-particle optics (16 atoms, 180 k-points, 90-point k-mesh for the optics, 233 bands, k·p interpolation between the k-points): 4.2 min on 4 vCPUs (Intel Xeon)."]}}